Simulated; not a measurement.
{"formula": "C14H7ClN4O5", "space_group": "P-1", "property": "refractive index and optical absorption", "method": {"name": "r²SCAN+rVV10 by independent particles, moved to HSE06's gap, without excitons, local fields, phonons or spin–orbit coupling", "program": "dft", "known_error": "In our tests on three crystals of molecules or rare-gas atoms the refractive index was 6 to 9% too high, partly because their relaxed cells are denser than the measured ones."}, "notes": ["Local fields, which are strong in a molecule or a molecular ion, would lower the index most along its bonds, and can halve the birefringence, though they hardly changed a carbonate's.", "The onsets rest on HSE06's gap, which is too narrow in such crystals, and leave out excitons, which lower a real edge and so take back much of that error, or reverse it. In our two tests, that gap lay 0.3 and 0.4 eV above the measured edge of absorption.", "Coordinates of k are in the reciprocal axes of the conventional cell.", "The remaining notes are on the crystal's structure and ground state.", "In a crystal of molecules, the gap in r²SCAN+rVV10 was typically 35 to 45% narrower than by G₀W₀ in our tests."], "values": {"refractive_index_at_long_wavelengths": 1.92, "electronic_permittivity": 3.68, "refractive_index_at_589_nm": 2.01, "refractive_index_at_589_nm_by_polarisation": {"at 21° from a": 1.59, "at 18° from b": 2.06, "at 21° from c": 2.33}, "birefringence_at_long_wavelengths": 0.625, "birefringence_at_589_nm": 0.742, "abbe_number": 11, "onset_of_direct_absorption_at_1_per_μm_eV": 3.25, "onset_above_band_gap_eV": 0.01, "onset_of_direct_absorption_at_10_per_μm_eV": 3.27, "direct_absorption_at_589_nm_per_μm": 0, "efficiency_of_an_ideal_solar_cell_0.5_μm_thick_by_direct_absorption_percent": 2.6}, "structure": {"cell": {"a": 7.175, "b": 7.712, "c": 12.772, "alpha": 87.77, "beta": 89.21, "gamma": 66.65}, "sites": [["C", "2i", 0.0649, 0.2608, 0.4692], ["C", "2i", 0.0954, 0.2187, 0.3614], ["C", "2i", 0.101, 0.3527, 0.2871], ["C", "2i", 0.1177, 0.0391, 0.3298], ["C", "2i", 0.1371, 0.3045, 0.1829], ["C", "2i", 0.1537, 0.9924, 0.2265], ["C", "2i", 0.1708, 0.121, 0.15], ["C", "2i", 0.3091, 0.8874, 0.0132], ["C", "2i", 0.3331, 0.0148, 0.8282], ["C", "2i", 0.3334, 0.8703, 0.8976], ["C", "2i", 0.364, 0.9848, 0.7217], ["C", "2i", 0.3666, 0.6936, 0.8593], ["C", "2i", 0.3982, 0.809, 0.6831], ["C", "2i", 0.4002, 0.6646, 0.7535], ["H", "2i", 0.0781, 0.4936, 0.3094], ["H", "2i", 0.1056, 0.9358, 0.3862], ["H", "2i", 0.1688, 0.8545, 0.2035], ["H", "2i", 0.1854, 0.1785, -0.0058], ["H", "2i", 0.3131, 0.1529, 0.8546], ["H", "2i", 0.3598, 0.099, 0.6687], ["H", "2i", 0.371, 0.5784, 0.912], ["O", "2i", 0.0638, 0.617, 0.14], ["O", "2i", 0.2046, 0.4136, 0.0212], ["O", "2i", 0.3274, 0.4009, 0.7488], ["O", "2i", 0.374, 0.7486, 0.0723], ["O", "2i", 0.4109, 0.5985, 0.3383], ["N", "2i", 0.0414, 0.2883, 0.5577], ["N", "2i", 0.1356, 0.4546, 0.1103], ["N", "2i", 0.2103, 0.07, 0.0469], ["N", "2i", 0.4418, 0.4747, 0.7181], ["Cl", "2i", 0.4243, 0.7767, 0.5505]], "relaxed_in": "r²SCAN+rVV10", "starting_structure": "a measured one from the Crystallography Open Database"}, "ground_state": {"method": "r²SCAN+rVV10", "program": "dft", "energy_above_hull_meV_per_atom": 471, "magnetic_order": "none"}, "notes_on_the_results": {"notes": ["Every transition is moved up by 0.78 eV, which makes the least direct gap 3.25 eV, as in HSE06. That is also its band gap, to within 0.02 eV.", "The transition across r²SCAN+rVV10's least direct gap, at a point near k = (0.06, 0.39, −0.28), is weak: its Kane energy 2|p|²/m is 0.37 eV, as a mean over polarisations. The first transition at that point whose mean Kane energy is 1 eV or more lies 1.10 eV higher. But absorption is strong just above that gap, so the transition across the least direct gap doesn't describe the edge.", "Some polarisation reaches 1 per μm at 3.25 eV, and at 3.41 eV all of them do, a spread of 0.16 eV. The first polarisation lies at 33° from b and the last at 31° from c, 83° apart.", "Up to 10 eV, the mean ε₂, smoothed by 0.1 eV, has 5 peaks, of which the lowest in energy and the most prominent are 1.8 at 3.4 eV, 7.5 at 4.4 eV, 3.9 at 5.7 eV and 1.9 at 9.3 eV.", "The remaining notes are on the crystal's structure and ground state.", "Its volume ends 7% smaller than in the measured structure from which it began. The calculation leaves out thermal and zero-point expansion."]}, "run_times": {"this_property": ["HSE06 single point with band energies (62 atoms, 18 k-points, bands at 9 k-points): 59 s on 32 vCPUs (Intel Xeon).", "r²SCAN+rVV10 single point with independent-particle optics (62 atoms, 32 k-points, 8-point k-mesh for the optics, 274 bands, k·p interpolation between the k-points): 78 s on 16 vCPUs (Intel Xeon).", "r²SCAN+rVV10 single point with independent-particle optics (62 atoms, 32 k-points, 1 k-point for the optics, 81 empty bands): 26 s on 16 vCPUs (AMD EPYC).", "Together these used 59 vCPU-minutes."]}}